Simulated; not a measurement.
{"material": "Ta(110) on AlN(11−20) (wurtzite structure)", "family": "metal films on ceramics with which they would react", "design": {"metal": "Ta(110)", "substrate": "AlN(11-20)"}, "interface": "Ta(110) on AlN(11−20) (wurtzite structure)", "metal_structure": "bcc", "model": "A clean film on a clean face, at 0 K. It is strained to a common cell with at least six of its atoms to a layer, and never to a smaller one or a multiple of that, even where the two lattices match, so it usually meets the face at many different sites. The work of adhesion is the work to part them, or twice the metal's surface energy if that is less. The contact angle follows from it by the Young–Dupré equation.", "method": "r²SCAN+rVV10 with PAW at 450 eV, in the DFT code. The learned potential PET-MAD searched for the face's reconstruction and the film's placing, and DFT relaxed the lowest that it found, with the ceramic's lower half held and the film's outer layers rigid. There is no dipole correction. Each material's crystal and surface energy, and an insulator's band edges, were calculated once beforehand, and aren't among this design's timed runs.", "check_against_measurements": {"summary": "This method failed its check. On 45 pairs that would react, changes in the work of adhesion were 1.3 J/m² from those of liquid drops, mostly read at second hand, where 0.45 was allowed and predicting none gives 0.94. Under half of the large changes had the right sign. The drops' works were divided by 0.78, for temperature. A real drop lies on the products of its reaction, while this film lies on the unreacted crystal. The angle was not scored, and the height and any barrier are unchecked.", "properties": {}}, "known_limit": "The work to part is the strained film's, while the metal's surface energy is the unstrained one. The contact angle, the cap on the work of adhesion and any interface energy therefore mix the two, and may be biased where the strain changes the film's area by over 5%, as it does in this cell. The size of that bias wasn't calculated.", "work_of_adhesion_J_per_m2": 2.72, "work_to_part_J_per_m2": 2.72, "work_to_part_before_sides_relax_J_per_m2": 3.99, "work_to_part_by_PET_MAD_J_per_m2": 2.28, "contact_angle_degrees": 93, "metal_surface_energy_J_per_m2": 2.86, "ceramic_surface_energy_mean_of_both_faces_J_per_m2": 2.71, "first_layer_above_highest_ceramic_atom_angstrom": 2.01, "first_layer_to_nearest_ceramic_atom": {"Ta–Al": {"least_angstrom": 2.6, "mean_angstrom": 2.79}, "Ta–N": {"least_angstrom": 2.08, "mean_angstrom": 2.65}}, "in_the_top_angstrom_of_a_cell_of_the_bare_face": "2 N and 2 Al", "area_angstrom2": 80.2, "film_principal_strains": [-0.0165, -0.0349], "angle_as_laid_between_film_shortest_in_plane_bond_and_face_shortest_repeat_degrees": 10.2, "k_mesh": [5, 2, 1], "electron_barrier_with_HSE06_edges_eV": 2.45, "ceramic_HSE06_gap_on_its_mesh_eV": 5.63, "barrier_range_over_the_middle_atoms_eV": 0.28, "barrier_definition": "The bulk's HSE06 conduction edge, lined up on the electrostatic potential at the slab's middle atoms, less the slab's r²SCAN+rVV10 Fermi level. The range is the span of those atoms' line-ups. That span is between single sites of a thin, relaxed slab, and isn't the mean's error. In 173 test designs the innermost atoms alone moved the mean by at most about 0.25 eV.", "bulk_HSE06_and_r2SCAN_edges_seconds_on_16_CPUs": 20, "structure_relaxed_by_PET_MAD": {"cell_angstrom": [[-5.374, 0.0, 0.0], [0.0, -14.918, 0.0], [0.0, 0.0, 28.161]], "elements": ["Al", "Al", "Al", "Al", "Al", "Al", "N", "N", "N", "N", "N", "N", "Al", "Al", "Al", "N", "N", "N", "Al", "Al", "Al", "N", "N", "N", "Al", "Al", "Al", "N", "N", "N", "Al", "Al", "Al", "N", "N", "N", "Al", "Al", "Al", "Al", "Al", "Al", "N", "N", "N", "N", "N", "N", "Al", "Al", "Al", "Al", "Al", "Al", "N", "N", "N", "N", "N", "N", "Al", "Al", "Al", "N", "N", "N", "Al", "Al", "Al", "N", "N", "N", "Ta", "Ta", "Ta", "Ta", "Ta", "Ta", "Ta", "Ta", "Ta", "Ta", "Ta", "Ta", "Ta", "Ta", "Ta", "Ta", "Ta", "Ta", "Ta", "Ta", "Ta", "Ta", "Ta", "Ta", "Ta", "Ta", "Ta", "Ta", "Ta", "Ta", "Ta", "Ta", "Ta", "Ta", "Ta", "Ta", "Ta", "Ta", "Ta", "Ta", "Ta", "Ta", "Ta", "Ta"], "positions_angstrom": [[-0.736, -10.03, 5.665], [-0.736, -5.057, 5.665], [-0.736, -0.084, 5.665], [-4.64, -7.544, 5.665], [-4.64, -2.571, 5.665], [-4.64, -12.517, 5.665], [-0.895, -6.821, 5.5], [-0.895, -1.849, 5.5], [-0.895, -11.794, 5.5], [-4.481, -9.308, 5.5], [-4.481, -4.335, 5.5], [-4.481, -14.28, 5.5], [-3.575, -9.928, 6.987], [-3.575, -4.956, 6.987], [-3.575, -14.901, 6.987], [-3.582, -6.853, 7.018], [-3.582, -1.881, 7.018], [-3.582, -11.826, 7.018], [-1.8, -7.442, 6.987], [-1.8, -2.469, 6.987], [-1.8, -12.414, 6.987], [-1.794, -9.339, 7.019], [-1.794, -4.367, 7.019], [-1.794, -14.312, 7.019], [-0.896, -9.942, 8.59], [-0.896, -4.969, 8.59], [-0.896, -14.914, 8.59], [-0.896, -6.867, 8.59], [-0.896, -1.894, 8.59], [-0.896, -11.84, 8.59], [-4.479, -7.456, 8.59], [-4.479, -2.483, 8.59], [-4.479, -12.428, 8.59], [-4.479, -9.353, 8.59], [-4.479, -4.38, 8.59], [-4.479, -14.326, 8.59], [-3.596, -9.939, 10.134], [-3.552, -4.996, 10.086], [-3.596, -14.91, 10.137], [-1.774, -7.472, 10.138], [-1.8, -2.485, 10.111], [-1.807, -12.422, 10.11], [-3.563, -6.883, 10.173], [-3.583, -1.887, 10.134], [-3.603, -11.843, 10.182], [-1.798, -9.362, 10.183], [-1.774, -4.386, 10.138], [-1.806, -14.315, 10.147], [-0.926, -9.909, 11.758], [-0.836, -5.001, 11.647], [-0.937, -14.908, 11.706], [-4.415, -7.43, 11.782], [-4.498, -2.514, 11.637], [-4.507, -12.448, 11.731], [-0.841, -6.894, 11.712], [-0.892, -1.872, 11.666], [-0.906, -11.804, 11.677], [-4.504, -9.324, 11.691], [-4.448, -4.401, 11.621], [-4.521, -14.343, 11.73], [-3.692, -9.943, 13.213], [-3.49, -4.904, 13.107], [-3.657, -0.11, 13.257], [-3.472, -6.8, 13.357], [-3.593, -2.029, 13.187], [-3.655, -11.826, 13.333], [-1.675, -7.386, 13.29], [-1.77, -2.492, 13.165], [-1.868, -12.421, 13.099], [-1.835, -9.386, 13.449], [-1.686, -4.362, 13.161], [-1.925, -14.292, 13.197], [-7.262, -13.964, 15.278], [-4.891, -12.298, 15.202], [-7.883, -11.076, 15.399], [-6.787, -16.591, 15.859], [-4.507, -14.927, 15.892], [-6.418, -19.243, 15.143], [-4.004, -17.585, 15.158], [-5.951, -21.868, 15.826], [-8.968, -20.49, 15.636], [-5.634, -24.5, 15.289], [-8.52, -23.192, 15.333], [-8.846, -13.021, 17.827], [-6.416, -11.687, 17.806], [-4.01, -10.371, 17.787], [-8.36, -15.766, 17.987], [-5.984, -14.39, 18.01], [-7.914, -18.491, 17.826], [-5.377, -17.14, 17.99], [-7.474, -21.199, 17.93], [-5.022, -19.867, 17.926], [-6.961, -23.937, 17.828], [-4.474, -22.599, 17.938], [-7.417, -13.745, 20.331], [-4.974, -12.388, 20.331], [-7.906, -11.032, 20.331], [-6.929, -16.457, 20.331], [-4.486, -15.101, 20.331], [-6.44, -19.169, 20.331], [-3.997, -17.813, 20.331], [-5.952, -21.882, 20.331], [-8.883, -20.526, 20.331], [-5.463, -24.594, 20.331], [-8.395, -23.238, 20.331], [-8.883, -13.066, 22.661], [-6.44, -11.71, 22.661], [-3.997, -10.354, 22.661], [-8.395, -15.779, 22.661], [-5.952, -14.423, 22.661], [-7.906, -18.491, 22.661], [-5.463, -17.135, 22.661], [-7.417, -21.204, 22.661], [-4.974, -19.847, 22.661], [-6.929, -23.916, 22.661], [-4.486, -22.56, 22.661]]}, "structure_relaxed_by_DFT": {"cell_angstrom": [[-5.374, 0.0, 0.0], [0.0, -14.918, 0.0], [0.0, 0.0, 28.161]], "elements": ["Al", "Al", "Al", "Al", "Al", "Al", "N", "N", "N", "N", "N", "N", "Al", "Al", "Al", "N", "N", "N", "Al", "Al", "Al", "N", "N", "N", "Al", "Al", "Al", "N", "N", "N", "Al", "Al", "Al", "N", "N", "N", "Al", "Al", "Al", "Al", "Al", "Al", "N", "N", "N", "N", "N", "N", "Al", "Al", "Al", "Al", "Al", "Al", "N", "N", "N", "N", "N", "N", "Al", "Al", "Al", "N", "N", "N", "Al", "Al", "Al", "N", "N", "N", "Ta", "Ta", "Ta", "Ta", "Ta", "Ta", "Ta", "Ta", "Ta", "Ta", "Ta", "Ta", "Ta", "Ta", "Ta", "Ta", "Ta", "Ta", "Ta", "Ta", "Ta", "Ta", "Ta", "Ta", "Ta", "Ta", "Ta", "Ta", "Ta", "Ta", "Ta", "Ta", "Ta", "Ta", "Ta", "Ta", "Ta", "Ta", "Ta", "Ta", "Ta", "Ta", "Ta", "Ta"], "positions_angstrom": [[-0.736, -10.03, 5.665], [-0.736, -5.057, 5.665], [-0.736, -0.084, 5.665], [-4.64, -7.544, 5.665], [-4.64, -2.571, 5.665], [-4.64, -12.517, 5.665], [-0.895, -6.821, 5.5], [-0.895, -1.849, 5.5], [-0.895, -11.794, 5.5], [-4.481, -9.308, 5.5], [-4.481, -4.335, 5.5], [-4.481, -14.28, 5.5], [-3.575, -9.928, 6.987], [-3.575, -4.956, 6.987], [-3.575, -14.901, 6.987], [-3.582, -6.853, 7.018], [-3.582, -1.881, 7.018], [-3.582, -11.826, 7.018], [-1.8, -7.442, 6.987], [-1.8, -2.469, 6.987], [-1.8, -12.414, 6.987], [-1.794, -9.339, 7.019], [-1.794, -4.367, 7.019], [-1.794, -14.312, 7.019], [-0.896, -9.942, 8.59], [-0.896, -4.969, 8.59], [-0.896, -14.914, 8.59], [-0.896, -6.867, 8.59], [-0.896, -1.894, 8.59], [-0.896, -11.84, 8.59], [-4.479, -7.456, 8.59], [-4.479, -2.483, 8.59], [-4.479, -12.428, 8.59], [-4.479, -9.353, 8.59], [-4.479, -4.38, 8.59], [-4.479, -14.326, 8.59], [-3.598, -9.937, 10.141], [-3.547, -4.997, 10.085], [-3.601, -14.904, 10.151], [-1.768, -7.472, 10.149], [-1.803, -2.48, 10.12], [-1.804, -12.42, 10.118], [-3.556, -6.883, 10.158], [-3.583, -1.882, 10.115], [-3.601, -11.843, 10.176], [-1.799, -9.362, 10.171], [-1.775, -4.383, 10.124], [-1.809, -14.312, 10.135], [-0.931, -9.904, 11.772], [-0.827, -5.004, 11.636], [-0.941, -14.904, 11.711], [-4.406, -7.419, 11.789], [-4.509, -2.514, 11.618], [-4.503, -12.447, 11.749], [-0.834, -6.889, 11.7], [-0.894, -1.865, 11.648], [-0.902, -11.8, 11.665], [-4.507, -9.314, 11.671], [-4.448, -4.398, 11.592], [-4.528, -14.338, 11.72], [-3.716, -9.917, 13.215], [-3.478, -4.862, 13.093], [-3.684, -0.123, 13.28], [-3.453, -6.775, 13.344], [-3.597, -2.042, 13.137], [-3.65, -11.803, 13.339], [-1.647, -7.363, 13.315], [-1.762, -2.466, 13.172], [-1.858, -12.422, 13.101], [-1.849, -9.381, 13.435], [-1.661, -4.345, 13.128], [-1.942, -14.293, 13.182], [-7.317, -13.959, 15.277], [-4.93, -12.288, 15.219], [-7.884, -11.097, 15.386], [-6.816, -16.604, 15.833], [-4.582, -14.922, 15.876], [-6.458, -19.235, 15.127], [-3.998, -17.585, 15.12], [-5.935, -21.858, 15.831], [-9.0, -20.483, 15.587], [-5.649, -24.497, 15.293], [-8.545, -23.193, 15.335], [-8.869, -13.017, 17.822], [-6.427, -11.68, 17.804], [-4.03, -10.364, 17.785], [-8.395, -15.76, 17.964], [-6.01, -14.378, 18.005], [-7.926, -18.484, 17.805], [-5.404, -17.129, 17.97], [-7.49, -21.183, 17.925], [-5.032, -19.85, 17.899], [-6.984, -23.922, 17.809], [-4.479, -22.581, 17.937], [-7.433, -13.732, 20.266], [-4.99, -12.376, 20.266], [-7.922, -11.019, 20.266], [-6.945, -16.444, 20.266], [-4.502, -15.088, 20.266], [-6.456, -19.156, 20.266], [-4.013, -17.8, 20.266], [-5.968, -21.869, 20.266], [-8.899, -20.513, 20.266], [-5.479, -24.581, 20.266], [-8.411, -23.225, 20.266], [-8.899, -13.054, 22.596], [-6.456, -11.697, 22.596], [-4.013, -10.341, 22.596], [-8.411, -15.766, 22.596], [-5.968, -14.41, 22.596], [-7.922, -18.478, 22.596], [-5.479, -17.122, 22.596], [-7.433, -21.191, 22.596], [-4.99, -19.834, 22.596], [-6.945, -23.903, 22.596], [-4.502, -22.547, 22.596]]}, "notes_on_the_results": {"warnings": ["The ceramic's highest atom, from which the height is taken, is one N that stands 0.21 Å higher than the top of the bare face. It needn't have risen alone.", "By PET-MAD's energies of known phases, these two would react, by 0.08 eV an atom. This is their contact before any new phase has grown."]}, "run_times": ["search of a film's placings with PET-MAD (116 atoms): 65 s on 16 vCPUs (AMD EPYC).", "r²SCAN+rVV10 relaxation of a slab, 5 runs (44 to 116 atoms): 59 to 428 s each on 16 vCPUs (AMD EPYC, Intel Xeon).", "r²SCAN+rVV10 levels of a slab (116 atoms): 57 s on 16 vCPUs (AMD EPYC)."]}